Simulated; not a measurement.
{"property": "migration barrier of a dopant or an impurity", "host": "AlN", "host_structure": "wurtzite", "guest": "Cr", "defect": "interstitial Cr", "charge": 0, "unpaired_electrons": 0, "choice_of_charge": "A rough first look in r²SCAN tried the charges +3, +2, +1 and 0. This one was taken as the lowest of those over part of the gap. It needn't be the stable one at a given Fermi level.", "definition": "The highest point of the lowest path that was found on which the guest can travel without end in at least one direction, counted from the defect's lowest form (a form is a relaxed local minimum), at a fixed charge and spin. As for diffusion in equilibrium, the path needn't pass through that form, though a guest that starts there has to get out of it first. The guest may take a host atom's site while that atom stays beside it (within 3.3 Å for the lowest form, unless the path has a lower one, and about 4.7 Å on the way, or 0.3 Å more in the larger cell). It leaves out the energy to form the defect, and any trapping at others.", "method": "Plane-wave PAW DFT in our DFT code, on the host's r²SCAN lattice, with the supercell fixed and all atoms free. Forms were relaxed from many starts and joined by climbing-image elastic bands, in r²SCAN at 420 eV, in 96 sites with one mean-value k-point. The search then went on from its low forms and hops in 300 sites with the Γ point. In all it took 376 relaxations and 353 bands in r²SCAN. r²SCAN's barrier is from single points on the deciding structures, at 520 eV with one mean-value k-point. This spin's search had no spin polarisation, but single points showed that the saddle that is highest as a closed shell is lower once opposite spins may part. So the path's hops were relaxed again with spin polarisation and no net moment (broken symmetry), from the highest down, until the one that sets the barrier had been. Each kept its ends fixed, and began from the triplet's moments with those on one side reversed. Such a state mixes the singlet with higher spins, and the barrier has no spin projection. The HSE06 runs that are listed aren't used. There is no zero-point, thermal, spin–orbit or added dispersion term.", "known_errors": "Against measured barriers of interstitials, r²SCAN missed 13 in covalent semiconductors, mostly silicon, by 0.11 eV on average (at worst 0.75 too low); 5 of H, Li and He in TiO₂, SnO₂ and In₂O₃ by 0.42 eV on average (at worst 1.15 too low); and 10 loosely measured ones, most in nitrides, by 0.43 eV on average (at worst 1.15 too low). HSE06 did about as well. None was of a halogen or in HfO₂, ZrO₂ or Al₂O₃, and a measured barrier can include trapping or be along a harder direction. The search can miss a lower form or path. A second one, with other random starts and twice the effort, moved 3 of 97 barriers by over 0.1 eV. VASP, on the same structures, came within 0.02 eV of 18 r²SCAN barriers of closed-shell defects in hosts with a gap, on average, and 0.11 at worst. None of those checks was of a broken-symmetry barrier, which needn't be nearer the truth than the closed shell's.", "doubts": ["Some of these results are doubtful; see the notes after them."], "migration_barrier_eV": {"r2SCAN": 1.97, "HSE06": null}, "r2SCAN_barrier_is_for_travel": "at least along [0 1 0], and perhaps in more directions, which were calculated only with closed shells", "why_null": {"HSE06": "HSE06 was run only as a closed shell, which in r²SCAN isn't the lowest electronic state at one or more of this path's saddles."}, "directions": null, "path": {"about": "Structures and energies here are r²SCAN's as relaxed, before the final single points, and energies count from form A. A letter stands for all of a form's copies by symmetry, and a hop may be taken either way. Up to five of the lowest forms are listed, with those on the path. Other atoms than those named may lie well off their sites. A hop with an expectation of S² was relaxed with spin polarisation, but for its ends, which keep the closed shell's structures, so that their energies are upper bounds. The forms and any other hops are closed shells. Apart from form A they may be too high for that reason, and so can't be ranked against the spin-polarised hops. Those that are likeliest to be are null. The record's other entries that were calculated only with closed shells, such as its directions, are null.", "forms": {"A": {"r2SCAN_energy_eV": 0.0, "is": "Cr between the sites. Nearest to the guest are 6 N at 2.14 to 2.30 Å and at least 6 Al at 2.22 to 2.38 Å."}, "B": {"r2SCAN_energy_eV": null, "is": "Cr between the sites. Nearest to the guest are 1 N at 1.72 Å and 1 Al at 2.10 Å."}, "C": {"r2SCAN_energy_eV": null, "is": "Cr between the sites. Nearest to the guest are 1 N at 1.76 Å, 1 N at 2.17 Å and 1 Al at 2.18 Å."}, "D": {"r2SCAN_energy_eV": 2.53, "is": "Cr 0.9 Å from a site of Al, with a displaced Al atom 2.2 Å from it. Nearest to the guest are 1 N at 1.78 Å and 1 Al at 2.17 Å."}, "E": {"r2SCAN_energy_eV": null, "is": "Cr between the sites. Nearest to the guest are 1 N at 1.66 Å."}}, "hops": [{"hop": 1, "between": ["A", "A"], "largest_moves": "Cr by 3.1 Å", "r2SCAN_energies_along_it_eV": [0.0, 0.67, 1.07, 1.62, 1.94, 1.96, 1.93, 1.61, 1.06, 0.8, 0.0], "is_the_highest": true, "its_moments_or_occupations_change_on_the_way": true, "expectation_of_S_squared_at_its_saddle": 1.65}], "a_sequence_of_hops_that_repeats": [1], "at_the_highest_saddle": "Nearest to the guest are 2 N at 1.85 to 1.93 Å and 2 Al at 2.17 to 2.23 Å."}, "other_spins_with_energies_over_this_lowest_form": [{"unpaired_electrons": 4, "lowest_form_eV": {"r2SCAN": 0.7}, "top_of_its_path_eV": {"r2SCAN": 1.31}}, {"unpaired_electrons": 2, "lowest_form_eV": {"r2SCAN_in_the_smaller_cell": 0.98}, "top_of_its_path_eV": {"r2SCAN_in_the_smaller_cell": 1.58}}], "r2SCAN_as_relaxed_by_sites_in_the_supercell_eV": {"300": 1.96}, "structures": {"about": "The cells are the host's r²SCAN ones. The atoms are those within 4.5 Å of the guest, in Å from it, as r²SCAN relaxed them. The saddle needn't lie beside the lowest form.", "space_group": "P6_3mc (186)", "conventional_cell_ang": [[3.107, 0.0, 0.0], [-1.553, 2.69, 0.0], [0.0, 0.0, 4.978]], "supercell_ang": [[0.0, 0.0, 14.935], [15.533, 0.0, 0.0], [-7.767, 13.452, 0.0]], "lowest_form": ["Cr 0.00 0.00 0.00", "N -1.66 -0.96 0.95", "N 1.66 -0.96 0.95", "N 0.00 1.92 0.95", "Al 1.73 -1.00 -0.97", "Al -1.73 -1.00 -0.97", "Al 0.00 1.99 -0.97", "N 1.54 0.89 -1.45", "N -1.54 0.89 -1.45", "N 0.00 -1.78 -1.45", "Al 0.00 -1.77 1.60", "Al 1.53 0.88 1.60", "Al -1.53 0.88 1.60", "Al 3.11 1.79 -0.88", "Al -3.11 1.79 -0.88", "Al 0.00 -3.59 -0.88", "N 3.11 1.79 1.01", "N 0.00 -3.59 1.01", "N -3.11 1.79 1.01", "Al -1.55 0.90 -3.37", "Al 1.55 0.90 -3.37", "Al 0.00 -1.79 -3.37", "N 0.00 -1.79 3.49", "N 1.55 0.90 3.49", "N -1.55 0.90 3.49", "Al -3.14 -1.81 1.59", "Al 0.00 3.63 1.59", "Al 3.14 -1.81 1.59", "N 3.21 -1.85 -1.56", "N 0.00 3.71 -1.56", "N -3.21 -1.85 -1.56", "N -1.56 -0.90 -3.96", "N 1.56 -0.90 -3.96", "N 0.00 1.80 -3.96", "Al -1.56 -0.90 4.07", "Al 1.56 -0.90 4.07", "Al 0.00 1.80 4.07"], "highest_saddle": ["Cr 0.00 0.00 0.00", "N 0.65 0.38 1.69", "N -0.86 -0.50 -1.65", "Al 0.98 0.57 -1.85", "Al -1.05 -0.60 1.88", "Al -2.40 0.44 -0.93", "Al -0.81 -2.30 -0.93", "N -2.44 0.39 1.02", "N -0.88 -2.31 1.02", "Al 2.29 -0.50 1.63", "Al 0.71 2.24 1.63", "N 2.48 -0.52 -1.78", "N 0.79 2.41 -1.78", "Al -0.79 3.06 -0.95", "Al 2.26 -2.21 -0.95", "N -0.83 3.11 0.96", "N 2.28 -2.28 0.96", "N -2.38 2.22 -1.55", "N 0.73 -3.17 -1.55", "Al -2.38 2.20 1.57", "Al 0.72 -3.17 1.57", "Al -0.88 -0.51 -3.53", "N -0.94 -0.55 3.69", "N 2.26 3.10 0.94", "N 3.81 0.41 0.94", "Al 0.72 0.42 3.88", "Al 2.30 3.14 -0.97", "Al 3.87 0.42 -0.97", "N 0.78 0.45 -3.92", "N -3.93 -0.47 -1.52", "N -2.38 -3.17 -1.52", "N 0.72 2.30 3.53", "N 2.35 -0.53 3.53", "Al -4.00 -0.49 1.58", "Al -2.42 -3.22 1.58", "Al 0.74 2.39 -3.63", "Al 2.45 -0.55 -3.63"]}, "notes_on_the_results": {"doubts": ["The path was chosen, and its forms were relaxed, as closed shells. Only its highest hops were then relaxed with spin polarisation, so another path could be lower.", "At the saddle of hop 1, ⟨S²⟩ is above 1, so a quintet or higher spin is mixed in too.", "At the saddle of hop 1 the triplet is lower still, by 0.20 eV, so the defect may change its spin there.", "Yamaguchi's spin projection, with the triplet's ⟨S²⟩ of 2.65, would put the pure singlet at the saddle of hop 1 at roughly 2.3 eV. So the barrier may be too low. That formula allows only for the triplet, though, so it's unreliable here.", "If the spin changes on the way, to 4 unpaired electrons, the barrier in r²SCAN could be as low as 1.31 eV. The crossing between the spins wasn't calculated.", "If the spin changes on the way, to 2 unpaired electrons, the barrier in r²SCAN in the smaller cell could be as low as 1.58 eV. The crossing between the spins wasn't calculated."]}, "warnings_in_any_run_including_those_set_aside": {"cutoff_below_recommended": "The cutoff of 420 eV is below the recommended 500 eV.", "changed_orbitals": "An atom's p, d or f electrons moved to other orbitals or atoms between two SCF runs.", "neb_electronic_states": "The barrier may be based on energies from two different electronic states.", "neb_end_point": "The first end point is at least 0.089 eV higher than another geometry on the same side of the energy maximum, so the barrier from this end point is underestimated.", "changed_spin": "The magnetic moment of an atom or the cell changed by 0.4 Bohr magnetons between two SCF runs.", "barrier_in_doubt": "The barrier may be inaccurate.", "lost_moment": "An atom or the cell lost its initial magnetic moment."}, "run_times": ["a first look at one charge, with several r²SCAN relaxations side by side, in our DFT code (97 atoms): 691 s on 16 vCPUs (Intel Xeon).", "a stretch of the search, which is many r²SCAN relaxations and elastic bands, in our DFT code, 14 runs (97 to 301 atoms): 1,812 to 7,817 s each on 16 vCPUs (AMD EPYC).", "r²SCAN single point, in our DFT code, 12 runs (97 atoms): 9 to 27 s each on 16 vCPUs (AMD EPYC).", "a stretch of the search, which is many r²SCAN relaxations and elastic bands, in our DFT code (97 atoms): 7,004 s on 32 vCPUs (AMD EPYC).", "r²SCAN single point, at the higher cutoff and on the finer mesh, in our DFT code, 8 runs (301 atoms): 53 to 100 s each on 16 vCPUs (AMD EPYC).", "relaxations in r²SCAN and then in HSE06, in our DFT code, 3 runs (97 atoms): 84 to 133 s each on 16 vCPUs (AMD EPYC).", "elastic bands in r²SCAN and then in HSE06, with their ends' relaxations, in our DFT code, 5 runs (97 atoms): 485 to 1,019 s each on 16 vCPUs (AMD EPYC).", "HSE06 single point, in our DFT code, 2 runs (97 atoms): 50 to 86 s each on 16 vCPUs (AMD EPYC).", "r²SCAN single points that test a closed shell against spin-polarised states, in our DFT code (301 atoms): 337 s on 16 vCPUs (AMD EPYC).", "r²SCAN elastic band with opposite spins free to part, with its single points, in our DFT code (301 atoms): 5,105 s on 16 vCPUs (Intel Xeon).", "r²SCAN and HSE06 single points that test a closed shell against spin-polarised states, in our DFT code, 2 runs (97 atoms): 405 to 440 s each on 16 vCPUs (AMD EPYC)."]}